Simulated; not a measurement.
{"series": "SiH3Cl* → SiH2Cl* + H* on CsCl-type RuSi(110)", "what_changes": "the layer that covers the face", "about": "These values are gathered from the members' own records, and the series may have further members that aren't given here. A pair of members is compared in the methods that have both. The methods disagree on it if two put it in opposite orders, each by more than any stated margin, and it's otherwise too close to tell if one is within that margin. Signs are counted likewise. A percentage is null where the mean size is within the margin. Agreement between methods doesn't show that they're right.", "quantities": [{"quantity": "the top above the free molecule, in eV", "methods_and_checks": ["Plane-wave PAW DFT. rev-vdW-DF2 made the structures and vibrations, from starts that learned potentials proposed, and r²SCAN+rVV10, optB88-vdW and RPBE are single points on those structures. optB88-vdW is close kin to rev-vdW-DF2, so their agreement shows little. RPBE has no dispersion, so it binds large fragments too weakly, to the slab and to each other. A star marks what is adsorbed. Energies are electronic, with no zero-point energy unless they say so. PET-MAD ran with D3 dispersion. A covered cell keeps its whole layer, and no barrier to getting through that is counted. Against 15 barriers of small molecules on Ru, Rh, Ir and NiAl, derived from measurements (three are those of functionals that match molecular beams, one of them RPBE), the mean absolute error was 0.41 eV (46% of the mean size) in rev-vdW-DF2, 0.50 (55%) in r²SCAN+rVV10, 0.35 (39%) in optB88-vdW and 0.16 (18%) in RPBE. On average rev-vdW-DF2 put the 7 from the gas 0.56 eV (77%) too low, the 5 splittings on the surface 0.29 eV (31%) too low and the 3 recombinations 0.28 eV (22%) too high. In rev-vdW-DF2, 29 differences between them of over 0.2 eV (0.87 on average) were 58% off, and 86% had the right sign. So rev-vdW-DF2 missed our pass mark (0.2 eV and 25%, with differences under 50% off and 85% right in sign). RPBE met it. Trends between faces are barely tested. No measured case had a halogen, a precursor or a large ligand, or was on Mo or a silicide. That check is of clean faces. Among spectators only two values were checked, water's binding among O on Ru and CO's barrier to burning among O on Rh (with 0.44 of a layer, against the measured 0.5), and the mean absolute error was 0.18 eV (20% of the mean size) in rev-vdW-DF2, 0.33 (37%) in r²SCAN+rVV10, 0.18 (21%) in optB88-vdW and 0.27 (30%) in RPBE. These are too few for a pass."], "members": [{"member": "none", "rev-vdW-DF2": -1.35, "r²SCAN+rVV10": -1.47, "optB88-vdW": -1.16, "RPBE": -0.55}, {"member": "tmm*, 2 in the cell, or 2.1 a nm² (tmm is trimethylenemethane, C4H6)", "note": "Its own record lists doubts.", "rev-vdW-DF2": -1.45, "r²SCAN+rVV10": -1.55, "optB88-vdW": -1.32, "RPBE": -0.51}, {"member": "PF3*, 3 in the cell, or 3.1 a nm²", "note": "Its own record lists doubts.", "rev-vdW-DF2": -1.08, "r²SCAN+rVV10": -1.22, "optB88-vdW": -0.94, "RPBE": -0.02}, {"member": "CO*, 6 in the cell, or 6.2 a nm²", "note": "Its own record lists doubts.", "rev-vdW-DF2": -0.41, "r²SCAN+rVV10": -0.6, "optB88-vdW": -0.26, "RPBE": 0.79}, {"member": "Cl*, 7 in the cell, or 7.2 a nm²", "note": "Its own record lists doubts. ", "rev-vdW-DF2": -0.55, "r²SCAN+rVV10": -0.55, "optB88-vdW": -0.48, "RPBE": 0.72}, {"member": "O*, 13 in the cell, or 13.4 a nm²", "note": "Its own record lists doubts. ", "r²SCAN+rVV10": 1.17, "optB88-vdW": 1.23, "RPBE": 2.37}, {"member": "Si*, 14 in the cell, or 14.4 a nm²", "note": "Its own record lists doubts.", "rev-vdW-DF2": 0.42, "r²SCAN+rVV10": 0.41, "optB88-vdW": 0.41, "RPBE": 1.07}]}]}